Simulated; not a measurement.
{"formula": "GdZnAlGe2", "space_group": "P3m1", "property": "magnetic ground state among collinear orders", "method": {"name": "r²SCAN", "program": "dft", "known_error": "On compounds whose moments are Gd's in our tests, it told rightly whether a magnet has a net moment or is an antiferromagnet in 74 of 88, and gave a net moment to 14 of the 68 antiferromagnets. Its competing phases and elements may have used any of our builds. Put on one zero, their energies agreed within 0.13 meV per atom in nine of ten, but about one magnetic run in fifty ended in another state."}, "notes": ["The moments are spins alone, and a site's is that within a sphere whose radius is about 0.4 of its atom's shortest bond.", "r²SCAN can choose the wrong magnetic order in a metal."], "caution": "Some of these results are doubtful; see the notes after them.", "values": {"magnetic_order": "antiferromagnetic", "kind_of_order_is_decided_in_this_method": false, "net_moment_μB_per_formula_unit": 0.0, "site_moments_μB": {"Gd": [7.05, -7.05]}, "list_of_orders": [{"order": "the ground state's order (spins opposed in none of the Gd–Gd pairs at 4.17 Å, all at 6.87 Å and none at 7.23 Å)", "energy_meV_per_magnetic_atom": -1.0}, {"order": "parallel spins", "energy_meV_per_magnetic_atom": 0}, {"order": "spins opposed in 2/3 of the Gd–Gd pairs at 4.17 Å, all at 6.87 Å and 2/3 at 7.23 Å", "energy_meV_per_magnetic_atom": 6.3}, {"order": "spins opposed in 2/3 of the Gd–Gd pairs at 4.17 Å, all at 6.87 Å and 1/3 at 7.23 Å", "energy_meV_per_magnetic_atom": 6.5}]}, "structure": {"cell": {"a": 4.173, "c": 6.869}, "sites": [["Gd", "1a", 0, 0, 0], ["Zn", "1b", "1/3", "2/3", 0.3469], ["Al", "1c", "2/3", "1/3", 0.6175], ["Ge", "1b", "1/3", "2/3", 0.7393], ["Ge", "1c", "2/3", "1/3", 0.2478]], "relaxed_in": "r²SCAN", "starting_structure": "a calculated one from the Materials Project"}, "ground_state": {"method": "r²SCAN", "program": "dft", "energy_above_hull_meV_per_atom": 0}, "notes_on_the_results": {"notes": ["By their coarse meshes of k-points, the list's energies can be several meV off.", "The magnetic order is undecided, since the lowest states are too close to rank with confidence. One of them has a net moment of 7.0 μB per formula unit, and the values are for another. Spins are parallel out to 4.17 Å, and opposed in all of the Gd–Gd pairs at 6.87 Å and in none at 7.23 Å. The spins form alternating (001) layers, 6.9 Å apart.", "This is the lowest state found from six collinear starts. The list's distances and energies, per Gd, are from rougher runs with fewer k-points, on the structure relaxed from parallel spins. With the full k-points, and relaxed only where that promised a gain, this state lies 1.2 meV per Gd below parallel spins. Relaxing this order promised next to no gain, so its structure is the one to which the parallel start relaxed. The list leaves out further states, from +7.0 up."]}}